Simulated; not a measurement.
{"formula": "BaAuGa", "space_group": "P2_13", "property": "Seebeck coefficient against doping and temperature", "of": {"carriers": "electrons"}, "method": {"name": "Boltzmann equation at a constant relaxation time, on r²SCAN's bands with spin–orbit coupling", "program": "The DFT code and BoltzTraP2 26.3.1", "known_error": "In our tests on six undoped semimetals at 300 K, it had the wrong sign in four, and missed the measured coefficients by 9 to 177 μV/K. In later tests with the DFT code on ScAs and WSi₂, whose bands overlap by over 1 eV, it had the right signs, and missed their small coefficients by up to 7 μV/K. Our only test on a doped crystal whose bands overlap by over 0.1 eV in r²SCAN was Cu₃SbSe₄, which is really a semiconductor, and there it missed measured coefficients by up to 340 μV/K."}, "notes": ["BoltzTraP2 interpolated the bands from 572 k-points that symmetry leaves distinct, and misses further points near the edges by about 2 meV.", "Each mass is that of one parabolic band with as many electrons and the same conductivity or Seebeck coefficient. Those are of the electrons alone, and count the undoped crystal's own among them.", "While one sign of carrier conducts, the coefficient depends on how the relaxation time changes with energy, and not on its length. The second set of values has scattering in proportion to the density of states, which in doped crystals missed measurements by more, nearly always falling short, and sometimes had the wrong sign. Among undoped semimetals it had the measured sign in CoSi, NbP, NbAs, TaAs and ScAs, but on r²SCAN's bands not in Fe₂VAl.", "Doping only moves the Fermi level in the static crystal's bands, which is crude at 10²¹ per cm³. Phonon drag and polarons are left out, and whether the crystal can be so doped or so heated isn't calculated."], "caution": "Some of these results are doubtful; see the notes after them.", "values": {"net_doping_per_cm3": [1e+18, 1e+19, 1e+20, 1e+21], "seebeck_coefficient_microvolt_per_K": {"300 K": [13, 13, 12, 1], "600 K": [24, 24, 23, 4], "900 K": [32, 32, 31, 12]}, "seebeck_coefficient_with_scattering_by_density_of_states_microvolt_per_K": {"300 K": [-7, -7, -7, -4], "600 K": [-14, -14, -13, -4], "900 K": [-15, -15, -14, 1]}, "conductivity_over_relaxation_time_1e18_per_ohm_m_s": {"300 K": [68, 68, 66, 58], "600 K": [69, 69, 68, 61], "900 K": [71, 71, 70, 64]}, "undoped_seebeck_coefficient_microvolt_per_K": {"300 K": 13, "600 K": 24, "900 K": 32}, "undoped_seebeck_coefficient_with_scattering_by_density_of_states_microvolt_per_K": {"300 K": -7, "600 K": -14, "900 K": -15}, "undoped_conductivity_over_relaxation_time_1e18_per_ohm_m_s": {"300 K": 68, "600 K": 69, "900 K": 71}, "undoped_carriers_of_each_sign_per_cm3": {"300 K": 6.9e+20, "600 K": 7.4e+20, "900 K": 8.3e+20}, "fermi_level_above_the_conduction_band_bottom_eV": {"300 K": [0.27, 0.27, 0.28, 0.42], "600 K": [0.28, 0.28, 0.29, 0.42], "900 K": [0.3, 0.3, 0.31, 0.42]}, "conductivity_mass_in_electron_masses": {"300 K": [0.78, 0.78, 0.78, 0.82], "600 K": [0.8, 0.8, 0.8, 0.84], "900 K": [0.83, 0.83, 0.84, 0.9]}, "seebeck_mass_in_electron_masses": {"300 K": [0.89, 0.89, 0.88, 0.81], "600 K": [0.89, 0.89, 0.88, 0.8], "900 K": [0.86, 0.86, 0.85, 0.77]}, "overlap_of_these_bands_eV": 0.68}, "structure": {"cell": {"a": 6.969}, "sites": [["Ba", "4a", 0.1133, 0.1133, 0.1133], ["Au", "4a", 0.8359, 0.8359, 0.8359], ["Ga", "4a", 0.4119, 0.4119, 0.4119]], "relaxed_in": "r²SCAN", "starting_structure": "a calculated one from the Materials Cloud three-dimensional crystals database, as copied in the data set Massive Atomic Diversity"}, "ground_state": {"method": "r²SCAN", "program": "dft", "energy_above_hull_meV_per_atom": 0, "magnetic_order": "none"}, "notes_on_the_results": {"notes": ["The undoped crystal's own electrons and holes change the coefficient by 10 μV/K or more up to 10²¹ per cm³ at 300 K, up to 10²¹ at 600 K and up to 10²¹ at 900 K, and the second set's often at heavier doping and lower temperature too. Those values, of which some even have their sign reversed, hang on the overlap, and on giving electrons and holes the same relaxation time. r²SCAN can close a real gap. HSE06 gives these bands no gap.", "The bands have an overlap of 0.68 eV, against an overlap of 0.64 eV without spin–orbit coupling. A narrow gap or an overlap can change much with the method, and these results with it.", "Within 0.3 eV of their bottom, the conduction bands have minima at a point near k = (0.12, 0, 0) (6 valleys, in one spin–orbit branch). Here k is in the reciprocal axes of the conventional cell. Valleys with a barrier of under 15 meV between them count as one. Where the coupling parts the spins, a valley that is named for a point may lie beside it.", "If the real crystal has a gap, even HSE06 may leave it too narrow or closed, since the structure was relaxed without one, which can move the bonds that set it.", "The undoped values hang on the overlap, and the coefficient above all on the assumption that electrons and holes have the same relaxation time. At 300, 600 and 900 K the two sets disagree even in its sign, so the bands alone don't settle it.", "No doping that was calculated gives the coefficient the carriers' own sign, so they have no power factor."]}, "run_times": {"this_property": ["r²SCAN+SOC single point with band energies, 6 runs (12 atoms, 250 k-points): from 37 s (bands at 12 k-points) to 2.7 min (bands at 134 k-points) on 16 vCPUs (AMD EPYC), summing to 12 min.", "BoltzTraP2, band interpolation and Boltzmann transport (12 atoms, 26 bands, 572 irreducible k-points): 9 s on 4 vCPUs (AMD EPYC).", "BoltzTraP2, band interpolation and search for valleys (12 atoms, 26 bands, 572 irreducible k-points): 7 s on 4 vCPUs (AMD EPYC).", "Together these used 3.3 vCPU-hours."]}}